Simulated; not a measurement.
{"material": "Cu(001) on PtSi(210) (MnP structure)", "family": "metal films on silicides and a germanide", "design": {"metal": "Cu(001)", "substrate": "PtSi(210)"}, "interface": "Cu(001) on PtSi(210) (MnP structure)", "metal_structure": "fcc", "model": "A clean film on a clean face, at 0 K. It is strained to a common cell with at least six of its atoms to a layer, and never to a smaller one or a multiple of that, even where the two lattices match, so it usually meets the face at many different sites. The work of adhesion is the work to part them, or twice the metal's surface energy if that is less. The contact angle follows from it by the Young–Dupré equation.", "method": "r²SCAN+rVV10 with PAW at 450 eV, in the DFT code. The learned potential PET-MAD searched for the face's reconstruction and the film's placing, and DFT relaxed the lowest that it found, with the ceramic's lower half held and the film's outer layers rigid. There is no dipole correction. Each material's crystal and surface energy, and an insulator's band edges, were calculated once beforehand, and aren't among this design's timed runs.", "check_against_measurements": {"summary": "No measurement of wetting was found for these crystals, so the values are unchecked. On insulating oxides and halides, the same method's changes were 0.73 J/m² off, against 0.84 for predicting none.", "properties": {}}, "known_limit": "The work to part is the strained film's, while the metal's surface energy is the unstrained one. The contact angle, the cap on the work of adhesion and any interface energy therefore mix the two, and may be biased where the strain changes the film's area by over 5%, as it does in this cell. The size of that bias wasn't calculated.", "work_of_adhesion_J_per_m2": 2.85, "work_to_part_J_per_m2": 2.85, "work_to_part_before_sides_relax_J_per_m2": 3.31, "work_to_part_by_PET_MAD_J_per_m2": 2.25, "given_back_as_sides_relax_J_per_m2": {"film": 0.27, "ceramic": 0.19}, "contact_angle_degrees": 66, "metal_surface_energy_J_per_m2": 2.02, "ceramic_surface_energy_mean_of_both_faces_J_per_m2": 1.63, "first_layer_above_highest_ceramic_atom_angstrom": 1.51, "first_layer_to_nearest_ceramic_atom": {"Cu–Si": {"least_angstrom": 2.27, "mean_angstrom": 2.5, "film_atoms": 18, "film_atoms_near_the_least": 15, "near_means_within_angstrom": 0.35}, "Cu–Pt": {"least_angstrom": 2.46, "mean_angstrom": 2.7, "film_atoms": 18, "film_atoms_near_the_least": 15, "near_means_within_angstrom": 0.35}}, "in_the_top_angstrom_of_a_cell_of_the_bare_face": "2 Si and 2 Pt", "area_angstrom2": 108.2, "film_principal_strains": [0.0159, -0.0663], "angle_as_laid_between_film_shortest_in_plane_bond_and_face_shortest_repeat_degrees": 37.5, "k_mesh": [3, 2, 1], "crystals": ["PtSi is indexed in Pnma, with a = 5.602 Å, b = 3.598 Å, c = 5.934 Å, as DFT relaxed it. It started from the Crystallography Open Database's entry 2106969, which PET-MAD relaxed first."], "structure_relaxed_by_PET_MAD": {"cell_angstrom": [[-9.12, 0.0, 0.0], [0.0, -11.868, 0.0], [0.0, 0.0, 26.371]], "elements": ["Si", "Si", "Si", "Si", "Pt", "Pt", "Pt", "Pt", "Pt", "Pt", "Pt", "Pt", "Si", "Si", "Si", "Si", "Si", "Si", "Si", "Si", "Pt", "Pt", "Pt", "Pt", "Pt", "Pt", "Pt", "Pt", "Si", "Si", "Si", "Si", "Si", "Si", "Si", "Si", "Pt", "Pt", "Pt", "Pt", "Pt", "Pt", "Pt", "Pt", "Si", "Si", "Si", "Si", "Si", "Si", "Si", "Si", "Pt", "Pt", "Pt", "Pt", "Pt", "Pt", "Pt", "Pt", "Si", "Si", "Si", "Si", "Cu", "Cu", "Cu", "Cu", "Cu", "Cu", "Cu", "Cu", "Cu", "Cu", "Cu", "Cu", "Cu", "Cu", "Cu", "Cu", "Cu", "Cu", "Cu", "Cu", "Cu", "Cu", "Cu", "Cu", "Cu", "Cu", "Cu", "Cu", "Cu", "Cu", "Cu", "Cu", "Cu", "Cu", "Cu", "Cu", "Cu", "Cu", "Cu", "Cu", "Cu", "Cu", "Cu", "Cu", "Cu", "Cu", "Cu", "Cu", "Cu", "Cu", "Cu", "Cu", "Cu", "Cu", "Cu", "Cu", "Cu", "Cu", "Cu", "Cu", "Cu", "Cu", "Cu", "Cu", "Cu", "Cu", "Cu", "Cu", "Cu", "Cu", "Cu", "Cu"], "positions_angstrom": [[-1.328, -2.23, 5.5], [-1.328, -8.164, 5.5], [-5.888, -0.741, 5.501], [-5.888, -6.675, 5.501], [-3.506, -1.153, 5.881], [-3.506, -7.087, 5.881], [-8.067, -1.817, 5.883], [-8.067, -7.752, 5.883], [-4.966, -4.889, 6.846], [-4.966, -10.823, 6.846], [-0.406, -4.015, 6.846], [-0.406, -9.949, 6.846], [-2.42, -5.294, 6.981], [-2.42, -11.229, 6.981], [-6.98, -3.608, 6.982], [-6.98, -9.543, 6.982], [-8.96, -0.367, 7.447], [-8.96, -6.301, 7.447], [-4.399, -2.604, 7.444], [-4.399, -8.538, 7.444], [-6.331, -1.231, 8.015], [-6.331, -7.165, 8.015], [-1.772, -1.738, 8.015], [-1.772, -7.672, 8.015], [-7.828, -4.789, 8.986], [-7.828, -10.723, 8.986], [-3.268, -4.112, 8.986], [-3.268, -10.047, 8.986], [-5.278, -5.445, 9.333], [-5.278, -11.379, 9.333], [-0.718, -3.456, 9.333], [-0.718, -9.39, 9.333], [-7.193, -2.512, 9.798], [-7.19, -8.438, 9.801], [-2.618, -0.443, 9.801], [-2.621, -6.376, 9.824], [-0.081, -1.14, 10.111], [-0.057, -7.102, 10.157], [-4.596, -1.825, 10.095], [-4.594, -7.728, 10.196], [-1.48, -4.759, 11.207], [-1.584, -10.638, 11.18], [-6.083, -4.163, 11.158], [-6.075, -10.055, 11.137], [-8.031, -5.537, 11.624], [-8.095, -11.392, 11.575], [-3.523, -3.462, 11.614], [-3.518, -9.24, 11.751], [-5.461, -0.535, 11.946], [-5.461, -6.495, 12.115], [-0.872, -2.45, 12.019], [-0.878, -8.388, 12.101], [-2.912, -1.214, 12.242], [-2.783, -6.981, 12.422], [-7.455, -1.752, 12.215], [-7.503, -7.79, 12.343], [-4.455, -4.763, 13.369], [-4.438, -10.798, 13.286], [-8.667, -4.002, 13.292], [-9.065, -10.204, 13.381], [-1.519, -5.371, 13.708], [-1.984, -11.556, 13.736], [-6.217, -3.086, 13.699], [-6.613, -9.572, 13.622], [-14.996, -12.788, 15.091], [-12.874, -11.599, 15.523], [-15.659, -16.563, 15.294], [-13.621, -14.84, 15.341], [-11.5, -13.597, 15.168], [-9.469, -12.195, 15.338], [-16.579, -10.866, 15.399], [-15.946, -19.43, 15.106], [-13.815, -18.384, 15.31], [-12.055, -16.754, 15.448], [-9.998, -15.515, 15.435], [-17.035, -14.204, 15.274], [-14.456, -21.47, 15.519], [-12.707, -20.405, 14.331], [-10.906, -19.044, 15.234], [-17.83, -17.764, 15.196], [-10.985, -21.851, 15.422], [-18.057, -20.546, 15.405], [-16.806, -12.56, 17.167], [-14.779, -11.28, 17.225], [-17.305, -15.943, 17.16], [-15.334, -14.533, 17.156], [-13.286, -13.25, 17.218], [-11.199, -11.935, 17.234], [-9.208, -10.539, 17.221], [-17.826, -19.095, 17.251], [-15.784, -17.934, 17.207], [-13.819, -16.529, 17.202], [-11.759, -15.138, 17.22], [-9.682, -13.881, 17.19], [-16.298, -21.075, 17.22], [-14.261, -19.816, 17.243], [-12.279, -18.514, 17.253], [-10.273, -17.209, 17.208], [-12.711, -21.746, 17.251], [-10.707, -20.405, 17.284], [-15.036, -12.887, 19.091], [-13.01, -11.568, 19.091], [-15.543, -16.183, 19.091], [-13.516, -14.865, 19.091], [-11.49, -13.546, 19.091], [-9.463, -12.227, 19.091], [-16.557, -10.909, 19.091], [-16.05, -19.48, 19.091], [-14.023, -18.162, 19.091], [-11.996, -16.843, 19.091], [-9.97, -15.524, 19.091], [-17.063, -14.205, 19.091], [-14.53, -21.458, 19.091], [-12.503, -20.14, 19.091], [-10.476, -18.821, 19.091], [-17.57, -17.502, 19.091], [-10.983, -22.118, 19.091], [-18.077, -20.799, 19.091], [-16.81, -12.557, 20.871], [-14.783, -11.238, 20.871], [-17.317, -15.854, 20.871], [-15.29, -14.535, 20.871], [-13.263, -13.216, 20.871], [-11.236, -11.898, 20.871], [-9.21, -10.579, 20.871], [-17.823, -19.15, 20.871], [-15.797, -17.832, 20.871], [-13.77, -16.513, 20.871], [-11.743, -15.194, 20.871], [-9.716, -13.876, 20.871], [-16.303, -21.129, 20.871], [-14.277, -19.81, 20.871], [-12.25, -18.491, 20.871], [-10.223, -17.172, 20.871], [-12.756, -21.788, 20.871], [-10.73, -20.469, 20.871]]}, "structure_relaxed_by_DFT": {"cell_angstrom": [[-9.12, 0.0, 0.0], [0.0, -11.868, 0.0], [0.0, 0.0, 26.371]], "elements": ["Si", "Si", "Si", "Si", "Pt", "Pt", "Pt", "Pt", "Pt", "Pt", "Pt", "Pt", "Si", "Si", "Si", "Si", "Si", "Si", "Si", "Si", "Pt", "Pt", "Pt", "Pt", "Pt", "Pt", "Pt", "Pt", "Si", "Si", "Si", "Si", "Si", "Si", "Si", "Si", "Pt", "Pt", "Pt", "Pt", "Pt", "Pt", "Pt", "Pt", "Si", "Si", "Si", "Si", "Si", "Si", "Si", "Si", "Pt", "Pt", "Pt", "Pt", "Pt", "Pt", "Pt", "Pt", "Si", "Si", "Si", "Si", "Cu", "Cu", "Cu", "Cu", "Cu", "Cu", "Cu", "Cu", "Cu", "Cu", "Cu", "Cu", "Cu", "Cu", "Cu", "Cu", "Cu", "Cu", "Cu", "Cu", "Cu", "Cu", "Cu", "Cu", "Cu", "Cu", "Cu", "Cu", "Cu", "Cu", "Cu", "Cu", "Cu", "Cu", "Cu", "Cu", "Cu", "Cu", "Cu", "Cu", "Cu", "Cu", "Cu", "Cu", "Cu", "Cu", "Cu", "Cu", "Cu", "Cu", "Cu", "Cu", "Cu", "Cu", "Cu", "Cu", "Cu", "Cu", "Cu", "Cu", "Cu", "Cu", "Cu", "Cu", "Cu", "Cu", "Cu", "Cu", "Cu", "Cu", "Cu", "Cu"], "positions_angstrom": [[-1.328, -2.23, 5.5], [-1.328, -8.164, 5.5], [-5.888, -0.741, 5.501], [-5.888, -6.675, 5.501], [-3.506, -1.153, 5.881], [-3.506, -7.087, 5.881], [-8.067, -1.817, 5.883], [-8.067, -7.752, 5.883], [-4.966, -4.889, 6.846], [-4.966, -10.823, 6.846], [-0.406, -4.015, 6.846], [-0.406, -9.949, 6.846], [-2.42, -5.294, 6.981], [-2.42, -11.229, 6.981], [-6.98, -3.608, 6.982], [-6.98, -9.543, 6.982], [-8.96, -0.367, 7.447], [-8.96, -6.301, 7.447], [-4.399, -2.604, 7.444], [-4.399, -8.538, 7.444], [-6.331, -1.231, 8.015], [-6.331, -7.165, 8.015], [-1.772, -1.738, 8.015], [-1.772, -7.672, 8.015], [-7.828, -4.789, 8.986], [-7.828, -10.723, 8.986], [-3.268, -4.112, 8.986], [-3.268, -10.047, 8.986], [-5.278, -5.445, 9.333], [-5.278, -11.379, 9.333], [-0.718, -3.456, 9.333], [-0.718, -9.39, 9.333], [-7.237, -2.505, 9.787], [-7.229, -8.427, 9.792], [-2.666, -0.452, 9.788], [-2.669, -6.391, 9.813], [-0.108, -1.145, 10.107], [-0.086, -7.109, 10.171], [-4.63, -1.826, 10.09], [-4.641, -7.717, 10.215], [-1.538, -4.758, 11.179], [-1.611, -10.651, 11.147], [-6.137, -4.174, 11.126], [-6.137, -10.058, 11.12], [-8.075, -5.528, 11.592], [-8.139, -11.394, 11.544], [-3.566, -3.457, 11.565], [-3.558, -9.282, 11.684], [-5.532, -0.568, 11.95], [-5.533, -6.506, 12.163], [-0.944, -2.42, 12.026], [-0.949, -8.371, 12.127], [-2.981, -1.206, 12.236], [-2.869, -7.002, 12.414], [-7.53, -1.755, 12.21], [-7.574, -7.776, 12.384], [-4.5, -4.721, 13.319], [-4.505, -10.802, 13.226], [-8.735, -3.999, 13.246], [-9.109, -10.211, 13.338], [-1.607, -5.351, 13.644], [-2.043, -11.535, 13.688], [-6.274, -3.092, 13.66], [-6.66, -9.581, 13.596], [-15.045, -12.789, 15.002], [-12.913, -11.61, 15.438], [-15.672, -16.605, 15.207], [-13.651, -14.82, 15.272], [-11.515, -13.605, 15.067], [-9.468, -12.232, 15.23], [-16.601, -10.876, 15.325], [-15.974, -19.409, 15.064], [-13.793, -18.442, 15.173], [-12.106, -16.735, 15.379], [-10.029, -15.523, 15.378], [-17.068, -14.238, 15.22], [-14.469, -21.458, 15.445], [-12.604, -20.501, 14.323], [-10.906, -19.032, 15.168], [-17.852, -17.775, 15.082], [-10.944, -21.935, 15.415], [-18.073, -20.546, 15.327], [-16.823, -12.568, 17.093], [-14.796, -11.283, 17.132], [-17.318, -15.955, 17.079], [-15.347, -14.538, 17.073], [-13.3, -13.248, 17.142], [-11.215, -11.946, 17.14], [-9.202, -10.553, 17.142], [-17.84, -19.088, 17.157], [-15.794, -17.928, 17.134], [-13.833, -16.542, 17.113], [-11.784, -15.142, 17.139], [-9.701, -13.888, 17.109], [-16.307, -21.068, 17.135], [-14.27, -19.809, 17.153], [-12.294, -18.52, 17.165], [-10.294, -17.216, 17.122], [-12.726, -21.748, 17.16], [-10.719, -20.409, 17.201], [-15.046, -12.891, 18.994], [-13.019, -11.572, 18.994], [-15.552, -16.188, 18.994], [-13.526, -14.869, 18.994], [-11.499, -13.55, 18.994], [-9.472, -12.232, 18.994], [-16.566, -10.913, 18.994], [-16.059, -19.485, 18.994], [-14.032, -18.166, 18.994], [-12.006, -16.847, 18.994], [-9.979, -15.529, 18.994], [-17.072, -14.21, 18.994], [-14.539, -21.463, 18.994], [-12.512, -20.144, 18.994], [-10.485, -18.825, 18.994], [-17.579, -17.507, 18.994], [-10.992, -22.122, 18.994], [-18.086, -20.803, 18.994], [-16.819, -12.562, 20.775], [-14.792, -11.243, 20.775], [-17.326, -15.858, 20.775], [-15.299, -14.54, 20.775], [-13.272, -13.221, 20.775], [-11.246, -11.902, 20.775], [-9.219, -10.583, 20.775], [-17.832, -19.155, 20.775], [-15.806, -17.836, 20.775], [-13.779, -16.518, 20.775], [-11.752, -15.199, 20.775], [-9.726, -13.88, 20.775], [-16.312, -21.133, 20.775], [-14.286, -19.814, 20.775], [-12.259, -18.496, 20.775], [-10.232, -17.177, 20.775], [-12.766, -21.792, 20.775], [-10.739, -20.474, 20.775]]}, "run_times": ["search of a film's placings with PET-MAD (136 atoms): 168 s on 16 vCPUs (AMD EPYC).", "r²SCAN+rVV10 relaxation of a slab, 5 runs (64 to 136 atoms): 35 to 679 s each on 16 vCPUs (AMD EPYC, Intel Xeon)."]}